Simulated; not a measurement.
{"formula": "ScRh3B4", "space_group": "P6_3/m", "property": "electric field gradients and quadrupole couplings", "method": {"name": "r²SCAN", "program": "dft", "known_error": "In our tests on 74 crystals, 83 quadrupole couplings of various elements lay typically 10% from the measured ones, and within 25% four times in five, though small ones can be far off."}, "notes": ["The gradients are for atoms at rest. Vzz is the tensor's principal value of largest size. A coupling is the size of eQVzz/h, for the isotope's tabulated quadrupole moment Q (Stone, IAEA, INDC(NDS)-0833, 2021). A site's number counts its element's sites in the structure's order."], "caution": "Some of these results are doubtful; see the notes after them.", "structure": {"cell": {"a": 7.689, "c": 3.29}, "sites": [["Sc", "2c", "1/3", "2/3", 0.25], ["Rh", "6h", 0.3321, 0.0814, 0.25], ["B", "2b", 0, 0, 0], ["B", "6h", 0.455, 0.408, 0.25]], "relaxed_in": "r²SCAN", "starting_structure": "a guess, made by putting other elements into another crystal's structure, and relaxing or resizing it with learned potentials"}, "values": {"sites": {"Sc": {"Vzz_1e21_V_per_m2": -0.44, "asymmetry": 0.0, "isotope": "45Sc", "quadrupole_coupling_size_MHz": 2.36, "highest_NQR_line_MHz": 0.505}, "Rh": {"Vzz_1e21_V_per_m2": 4.97, "asymmetry": 0.51}, "B1": {"Vzz_1e21_V_per_m2": -2.21, "asymmetry": 0.0, "Vzz_axis": "along c (towards a neighbouring B)", "isotope": "11B", "quadrupole_coupling_size_MHz": 2.17, "highest_NQR_line_MHz": 1.08}, "B2": {"Vzz_1e21_V_per_m2": -0.71, "asymmetry": 0.4, "Vzz_axis": "at right angles to c (towards a neighbouring Rh)", "isotope": "11B", "quadrupole_coupling_size_MHz": 0.692, "highest_NQR_line_MHz": 0.355}}}, "ground_state": {"method": "r²SCAN", "program": "dft", "energy_above_hull_meV_per_atom": 0, "magnetic_order": "none"}, "notes_on_the_results": {"notes": ["By Löwdin's projections, B1's p orbital along the axis of Vzz holds 1.01 electrons, and the two across it 0.82 each on average; B2's p orbital along the axis of Vzz holds 0.91 electrons, and the two across it 0.82 each on average. These counts move charge from anions to cations, so they compare only between sites with like neighbours, and to about 0.03 electron. In our tests an imbalance of under 0.2 electron followed the gradient poorly.", "At Sc and Rh, a coarser mesh of k-points may change the gradient by up to a quarter, or by 0.04 × 10²¹ V/m² where it is small."]}, "run_times": {"this_property": ["r²SCAN single point with electric field gradients, 2 runs (16 atoms): 6 s (735 k-points) and 12 s (1,425 k-points) on 16 vCPUs (AMD EPYC).", "r²SCAN single point (16 atoms, 735 k-points): 10 s on 16 vCPUs (AMD EPYC).", "Together these used 7.5 vCPU-minutes."]}}